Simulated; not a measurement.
{"formula": "FeNF2", "space_group": "C2/m", "property": "magnetic ground state among collinear orders", "method": {"name": "r²SCAN+U+rVV10 (U = 2.5 eV on Fe)", "program": "dft", "known_error": "On oxides and halides with a U in our tests, it told rightly whether a magnet has a net moment or is an antiferromagnet in 158 of 184, missed measured ordered moments by 0.3 μB on average, and gave an order to 10 of 11 that really have none. Its competing phases and elements may have used one too. Put on one zero, their energies agreed within 0.13 meV per atom in nine of ten, but about one magnetic run in fifty ended in another state."}, "notes": ["The moments are spins alone, and a site's is that within a sphere whose radius is about 0.4 of its atom's shortest bond.", "A label such as F2 counts that element's sites, in the structure's order.", "In our tests on five chlorides and bromides, the gap in r²SCAN with a U was up to 1.5 eV too narrow. We have tested no fluoride, whose gap may be several eV too narrow."], "caution": "Some of these results are doubtful; see the notes after them.", "structure": {"cell": {"a": 14.122, "b": 3.335, "c": 5.456, "beta": 91.78}, "sites": [["Fe", "4i", 0.2478, 0, 0.2506], ["N", "4i", 0.0101, 0, 0.0976], ["F", "4i", 0.1842, 0, 0.5742], ["F", "4i", 0.3163, 0, 0.9323]], "relaxed_in": "r²SCAN+U+rVV10 (U = 2.5 eV on Fe)", "starting_structure": "a calculated one from the Alexandria database"}, "values": {"magnetic_order": "ferromagnetic", "kind_of_order_is_decided_in_this_method": false, "net_moment_μB_per_formula_unit": 4.0, "magnetisation_T": 0.73, "site_moments_μB": {"Fe": 3.45, "F2": 0.08, "F1": 0.09}, "list_of_orders": [{"order": "parallel spins", "energy_meV_per_magnetic_atom": 0}, {"order": "spins opposed in none of the Fe–Fe pairs at 3.20 Å, all at 7.26 Å and all at 7.43 Å", "energy_meV_per_magnetic_atom": 0.0}, {"order": "spins opposed in 1/4 of the Fe–Fe pairs at 3.20 Å, 3/4 at 7.26 Å and all at 7.43 Å", "energy_meV_per_magnetic_atom": 1.6}, {"order": "spins opposed in half of the Fe–Fe pairs at 3.20 Å, all at 7.26 Å and none at 7.43 Å", "energy_meV_per_magnetic_atom": 1.8}, {"order": "spins opposed in all of the Fe–Fe pairs at 3.20 Å, none at 7.26 Å and all at 7.43 Å", "energy_meV_per_magnetic_atom": 4.3}]}, "ground_state": {"method": "r²SCAN+U+rVV10", "program": "dft", "energy_above_hull_meV_per_atom": 99}, "notes_on_the_results": {"notes": ["By their coarse meshes of k-points, the list's energies can be several meV off.", "The crystal's relaxation moved far from the starting structure.", "The crystal's relaxation began in space group P-1 with 8 atoms in the primitive cell, and ended within 0.03 Å of the higher symmetry of space group C2/m.", "The magnetic order is undecided, since the lowest states are too close to rank with confidence. One of them has opposed spins and no net moment, and the values are for another.", "This is the lowest state found from 19 collinear starts. The list's distances and energies, per Fe, are from rougher runs with fewer k-points, on the structure relaxed from parallel spins. With the two compared states relaxed and with the full k-points, the best other state lies within 0.1 meV per Fe of it. In the rougher runs, an opposed order at +2.2 meV per Fe has a gap in r²SCAN+U+rVV10 that is 0.14 eV wider than parallel spins'. The list leaves out further states, from +1.8 up.", "The electrons with a U may settle in several states, and this is the lowest that a search found in this cell."]}}